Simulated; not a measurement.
{"material": "Cmcm CaTi₂O₄(001) on Fm-3m VH₂(111)", "family": "joints between two conductors", "design": {"substrate": "VH2", "film": "CaTi2O4", "fit": 1}, "method": "One abrupt interface between two stoichiometric slabs in vacuum, at 0 K, with the film strained to the substrate. Indices are on the axes of each space group's standard setting. Each crystal was relaxed beforehand in r²SCAN+rVV10 in VASP. The learned potential PET-MAD ranked its faces and endings, and with D3 chose the arrangement, and but for magnetic metals and some other magnets set the film's thinning and inner displacements and each slab's far face, which DFT holds as they are. r²SCAN+rVV10 in our DFT code (PAW, 480 eV, dipole correction) relaxed up to 6 Å on each side of the interface, and the same atoms of each slab alone, for up to three pairs of endings. The values are those of the pair with the highest work of separation less the cost of its two cuts, which is the potential's less what the bare slabs gain in DFT.", "check_against_measurements": {"summary": "The works were compared with published values for 30 pairs. The 6 pairs of solid elements, whose values rest on estimated surface energies, were 0.27 J/m² off (root mean square), but the 24 of a metal on a carbide, nitride or boride, mostly measured as liquid drops and then raised by 28% (the median by which the solid metals' calculated surface energies exceed their liquids' measured surface tensions), were 1.3 J/m² too high on average, and their differences hardly beat predicting none (1.15 against 1.26 J/m²). The work functions of 41 faces, nearly all of elements, were 0.31 eV off, and 0.11 eV too low on average. Works between other compounds, and the distance, are unchecked. About a fifth of the library was added after this comparison: most of its magnets, ordered alloys and semimetals, every crystal of over 24 atoms, and those with Pr, Nd or a noble gas.", "properties": {"work of separation": {"bar": "missed, with an error in a change of 1.18 J/m², against a bar of 0.45 and 1.44 for predicting no change", "least_change_taken_as_resolved": "1.45 J/m²"}, "contact potential": {"bar": "missed, with an error in a change of 0.41 eV, against a bar of 0.30 and 0.82 for predicting no change", "least_change_taken_as_resolved": "0.45 eV"}}}, "warnings": ["VH₂ is taken to have no magnetic order, and so has no spin here, whether or not r²SCAN would give it a moment.", "Nothing tests how far the two crystals would react in time, or whether this interface could be grown. Other faces, endings or oxygen contents can give very different values."], "substrate": {"formula": "VH2", "space_group": "Fm-3m", "lattice_lengths_A": [4.182, 4.182, 4.182], "face": "(111)", "cells_in_the_ending": 1, "outer_planes_before_relaxing": "H, V at 0.6 Å, H at 1.2 Å, H at 2.4 Å", "on_the_relaxed_bare_face": "each element's outermost atom lies at a depth of 0.0 Å for H and 0.8 Å for V", "bare_work_function_eV": 4.54}, "film": {"formula": "CaTi2O4", "space_group": "Cmcm", "lattice_lengths_A": [3.07, 9.7, 10.027], "face": "(001)", "cells_in_the_ending": 1, "outer_planes_before_relaxing": "O, Ti at 0.4 Å, O at 1.1 Å, Ti at 1.7 Å", "on_the_relaxed_bare_face": "each element's outermost atom lies at a depth of 0.0 Å for O, 0.6 Å for Ti and 3.5 Å for Ca", "note": "The lattice lengths are the unstrained crystal's, and the bare levels the strained film's.", "bare_work_function_eV": 2.86}, "fit": "5 cells of CaTi₂O₄(001) on 10 of VH₂(111), with [1-10] along [1-21], in 75.7 Å² and 225 atoms; the film is strained by +2.4% and −0.7% in the plane and −0.4% along its normal", "values": {"work_of_separation_J_per_m2": 1.44, "shortest_distance_across_A": 1.91, "contact_potential_eV": -1.68}, "standard_errors": {}, "definitions": {"work_of_separation_J_per_m2": "The energy to part the interface into two relaxed slabs, with the film still strained.", "shortest_distance_across_A": "The shortest distance between an atom of the substrate and one of the film.", "contact_potential_eV": "The film's work function less the substrate's, on the bare faces that join."}, "search": ["the learned potential PET-MAD, with D3's dispersion, relaxed 32 placings of 2 pairs of endings, and has a work of separation of 1.53 J/m² for this one", "VH₂ ends, before relaxing and in one cell of its face, in H, V at 0.6 Å, H at 1.2 Å, H at 2.4 Å", "CaTi₂O₄ ends, before relaxing and in one cell of its face, in O, Ti at 0.4 Å, O at 1.1 Å, Ti at 1.7 Å"], "other_endings": ["in the same DFT with CaTi₂O₄ ending in CaO, O at 1.4 Å, Ti at 1.9 Å, O at 2.5 Å, which ranks 0.18 J/m² behind: contact potential −2.07 eV and work of separation 1.28 J/m², with a bare work function of 2.46 eV for CaTi₂O₄ and Ca–H nearest across (its joined cell's furthest atom, of O, moved 0.30 Å)"], "bonding": "shortest distance across 1.91 Å (Ti–H, the film's atom first); contacts within 1.17 times their covalent radii and 0.7 Å of both atoms' shortest: Ti–H 7.9 per nm² at 1.91–2.18 Å, O–V 6.6 per nm² at 2.03–2.09 Å, Ti–V 2.6 per nm² at 2.66 Å", "structure": {"cell_A": [[0.0, 5.122, 0.0], [-14.785, 0.0, 0.0], [0.0, 0.0, 38.4]], "symbols": "H V H H V H H V H H V H H V H H V H H V H H V H H V H H V H H V H H V H H V H H V H H V H H V H H V H H V H H V H H V H H V H H V H H V H H V H H V H H V H H V H H V H H V H H V H H V H H V H H V H H V H H V H H V H H V H H V H H V H H V H Ca O O Ti O Ti O Ca O O Ti O Ti O Ca O O Ti O Ti O Ca O O Ti O Ti O Ca O O Ti O Ti O Ca O O Ti O Ti O Ca O O Ti O Ti O Ca O O Ti O Ti O Ca O O Ti O Ti O Ca O O Ti O Ti O Ca O O Ti O Ti O Ca O O Ti O Ti O Ca O O Ti O Ti O Ca O O Ti O Ti O Ca O O Ti O Ti O", "substrate_atoms": 120, "positions_from_the_learned_potential_A": [[-11.83, 1.7, 7.54], [-11.83, 5.11, 8.31], [-10.35, 0.84, 8.84], [-11.83, 5.12, 10.05], [-10.35, 0.85, 10.66], [-11.83, 1.7, 11.25], [-10.35, 0.87, 12.45], [-11.83, 1.7, 13.04], [-11.82, 0.02, 13.69], [-11.73, 1.74, 14.84], [-11.66, 0.08, 15.55], [-10.09, 0.94, 15.9], [-13.31, 4.26, 7.54], [-13.31, 2.55, 8.31], [-11.83, 3.41, 8.84], [-13.31, 2.56, 10.05], [-11.83, 3.41, 10.66], [-13.31, 4.27, 11.25], [-11.87, 3.42, 12.46], [-13.32, 4.31, 13.1], [-13.3, 2.59, 13.61], [-13.2, 4.35, 14.94], [-13.22, 2.58, 15.38], [-11.75, 3.4, 16.1], [-8.87, 1.7, 7.54], [-8.87, 5.11, 8.31], [-7.39, 0.84, 8.84], [-8.87, 5.12, 10.05], [-7.39, 0.85, 10.66], [-8.87, 1.7, 11.25], [-7.39, 0.83, 12.44], [-8.85, 1.72, 13.01], [-8.87, 5.11, 13.47], [-8.86, 1.66, 14.78], [-8.82, 5.03, 15.24], [-7.38, 0.54, 16.05], [-10.35, 4.26, 7.54], [-10.35, 2.55, 8.31], [-8.87, 3.41, 8.84], [-10.35, 2.56, 10.05], [-8.87, 3.41, 10.66], [-10.35, 4.27, 11.25], [-8.9, 3.42, 12.44], [-10.38, 4.28, 13.01], [-10.34, 2.57, 13.57], [-10.36, 4.31, 14.77], [-10.27, 2.63, 15.33], [-8.91, 3.54, 16.21], [-5.91, 1.7, 7.54], [-5.91, 5.11, 8.31], [-4.44, 0.84, 8.84], [-5.92, 5.12, 10.05], [-4.44, 0.85, 10.66], [-5.92, 1.7, 11.25], [-4.43, 0.84, 12.46], [-5.93, 1.7, 13.06], [-5.92, 5.09, 13.54], [-6.02, 1.63, 14.84], [-5.97, 5.01, 15.32], [-4.62, 0.67, 16.21], [-7.39, 4.26, 7.54], [-7.39, 2.55, 8.31], [-5.92, 3.41, 8.84], [-7.39, 2.56, 10.05], [-5.92, 3.41, 10.66], [-7.39, 4.27, 11.25], [-5.9, 3.39, 12.45], [-7.4, 4.22, 12.99], [-7.4, 2.53, 13.66], [-7.41, 4.07, 14.76], [-7.49, 2.43, 15.56], [-6.08, 3.43, 16.06], [-2.96, 1.7, 7.54], [-2.96, 5.11, 8.31], [-1.48, 0.84, 8.84], [-2.96, 5.12, 10.05], [-1.48, 0.85, 10.66], [-2.96, 1.7, 11.25], [-1.48, 0.85, 12.48], [-2.96, 1.71, 13.1], [-2.97, 0.0, 13.68], [-3.05, 1.71, 14.9], [-3.01, 0.02, 15.48], [-1.62, 0.94, 16.31], [-4.44, 4.26, 7.54], [-4.43, 2.55, 8.31], [-2.96, 3.41, 8.84], [-4.44, 2.56, 10.05], [-2.96, 3.41, 10.66], [-4.44, 4.27, 11.25], [-2.93, 3.41, 12.48], [-4.42, 4.24, 13.05], [-4.46, 2.54, 13.68], [-4.48, 4.19, 14.84], [-4.59, 2.49, 15.54], [-3.16, 3.41, 15.77], [-14.78, 1.7, 7.54], [-14.78, 5.11, 8.31], [-13.31, 0.84, 8.84], [-0.0, 5.12, 10.05], [-13.31, 0.85, 10.66], [-0.0, 1.7, 11.25], [-13.33, 0.87, 12.47], [-0.02, 1.72, 13.11], [-14.78, 0.03, 13.77], [-0.01, 1.73, 14.93], [-14.65, 0.06, 15.65], [-13.16, 1.01, 16.14], [-1.48, 4.26, 7.54], [-1.48, 2.55, 8.31], [-0.0, 3.41, 8.84], [-1.48, 2.56, 10.05], [-0.0, 3.41, 10.66], [-1.48, 4.27, 11.25], [-0.0, 3.42, 12.48], [-1.46, 4.28, 13.14], [-1.49, 2.56, 13.76], [-1.45, 4.34, 14.99], [-1.58, 2.63, 15.64], [-14.74, 3.29, 16.02], [-13.42, 3.12, 30.81], [-14.41, 1.16, 30.86], [-12.3, 4.79, 29.6], [-14.2, 0.49, 29.15], [-10.14, 3.16, 28.47], [-11.99, 3.79, 27.84], [-13.89, 4.59, 27.43], [-12.73, 1.03, 26.01], [-11.8, 3.21, 26.01], [-13.89, 4.59, 24.58], [-11.99, 3.79, 24.14], [-10.14, 3.16, 23.51], [-14.2, 0.49, 22.88], [-12.3, 4.81, 22.45], [-13.45, 3.21, 21.03], [-14.41, 1.08, 21.11], [-12.39, 4.8, 19.67], [-14.22, 0.47, 19.24], [-10.19, 3.23, 18.66], [-12.12, 3.8, 17.93], [-14.08, 4.66, 17.59], [-1.59, 2.09, 30.81], [-2.58, 0.13, 30.86], [-0.47, 3.77, 29.6], [-2.37, 4.59, 29.15], [-13.09, 2.14, 28.47], [-0.16, 2.77, 27.84], [-2.06, 3.56, 27.43], [-0.91, 0.01, 26.01], [-14.75, 2.19, 26.01], [-2.06, 3.57, 24.58], [-0.16, 2.76, 24.14], [-13.09, 2.14, 23.51], [-2.37, 4.59, 22.88], [-0.47, 3.78, 22.45], [-1.63, 2.21, 21.01], [-2.56, 0.03, 21.05], [-0.5, 3.8, 19.67], [-2.36, 4.54, 19.16], [-13.16, 2.18, 18.79], [-0.12, 2.82, 17.88], [-1.98, 3.48, 17.5], [-4.55, 1.07, 30.81], [-5.54, 4.23, 30.86], [-3.43, 2.74, 29.6], [-5.33, 3.57, 29.15], [-1.26, 1.12, 28.47], [-3.12, 1.75, 27.84], [-5.01, 2.54, 27.43], [-3.86, 4.1, 26.01], [-2.92, 1.16, 26.01], [-5.02, 2.54, 24.58], [-3.12, 1.74, 24.14], [-1.27, 1.11, 23.51], [-5.33, 3.56, 22.88], [-3.43, 2.76, 22.45], [-4.57, 1.2, 20.97], [-5.52, 4.17, 21.05], [-3.43, 2.82, 19.64], [-5.33, 3.62, 19.16], [-1.26, 1.19, 18.8], [-3.01, 1.77, 17.91], [-4.81, 2.57, 17.53], [-7.5, 0.05, 30.81], [-8.49, 3.21, 30.86], [-6.39, 1.72, 29.6], [-8.29, 2.54, 29.15], [-4.22, 0.09, 28.47], [-6.07, 0.72, 27.84], [-7.97, 1.52, 27.43], [-6.82, 3.08, 26.01], [-5.88, 0.14, 26.01], [-7.97, 1.52, 24.58], [-6.07, 0.71, 24.14], [-4.22, 0.09, 23.51], [-8.29, 2.54, 22.88], [-6.38, 1.73, 22.45], [-7.54, 0.22, 20.92], [-8.48, 3.16, 21.06], [-6.35, 1.87, 19.62], [-8.26, 2.63, 19.13], [-4.24, 0.18, 18.71], [-5.99, 0.94, 17.8], [-7.75, 1.87, 17.5], [-10.46, 4.14, 30.81], [-11.45, 2.18, 30.86], [-9.34, 0.69, 29.6], [-11.24, 1.52, 29.15], [-7.18, 4.19, 28.47], [-9.03, 4.82, 27.84], [-10.93, 0.49, 27.43], [-9.78, 2.05, 26.01], [-8.84, 4.23, 26.01], [-10.93, 0.49, 24.58], [-9.03, 4.81, 24.14], [-7.18, 4.19, 23.51], [-11.24, 1.51, 22.88], [-9.34, 0.71, 22.45], [-10.51, 4.27, 20.96], [-11.43, 2.07, 21.05], [-9.37, 0.8, 19.5], [-11.28, 1.5, 19.12], [-7.2, 4.38, 18.67], [-9.12, 4.82, 17.84], [-11.18, 0.37, 17.53]], "relaxed_positions_A": [[-11.83, 1.7, 7.54], [-11.83, 5.11, 8.31], [-10.35, 0.84, 8.84], [-11.83, 5.12, 10.05], [-10.35, 0.85, 10.66], [-11.83, 1.7, 11.25], [-10.36, 0.85, 12.46], [-11.84, 1.69, 13.05], [-11.82, 0.02, 13.71], [-11.74, 1.74, 14.86], [-11.65, 0.08, 15.58], [-10.06, 0.98, 15.99], [-13.31, 4.26, 7.54], [-13.31, 2.55, 8.31], [-11.83, 3.41, 8.84], [-13.31, 2.56, 10.05], [-11.83, 3.41, 10.66], [-13.31, 4.27, 11.25], [-11.87, 3.41, 12.46], [-13.32, 4.3, 13.1], [-13.31, 2.59, 13.63], [-13.18, 4.34, 14.96], [-13.23, 2.57, 15.39], [-11.74, 3.39, 16.13], [-8.87, 1.7, 7.54], [-8.87, 5.11, 8.31], [-7.39, 0.84, 8.84], [-8.87, 5.12, 10.05], [-7.39, 0.85, 10.66], [-8.87, 1.7, 11.25], [-7.38, 0.84, 12.45], [-8.86, 1.7, 13.02], [-8.87, 5.1, 13.52], [-8.87, 1.65, 14.8], [-8.79, 5.07, 15.31], [-7.4, 0.08, 16.44], [-10.35, 4.26, 7.54], [-10.35, 2.55, 8.31], [-8.87, 3.41, 8.84], [-10.35, 2.56, 10.05], [-8.87, 3.41, 10.66], [-10.35, 4.27, 11.25], [-8.89, 3.4, 12.44], [-10.37, 4.25, 13.03], [-10.35, 2.55, 13.57], [-10.32, 4.33, 14.79], [-10.27, 2.63, 15.3], [-8.91, 3.51, 16.2], [-5.91, 1.7, 7.54], [-5.91, 5.11, 8.31], [-4.44, 0.84, 8.84], [-5.92, 5.12, 10.05], [-4.44, 0.85, 10.66], [-5.92, 1.7, 11.25], [-4.41, 0.85, 12.46], [-5.91, 1.69, 13.07], [-5.92, 5.09, 13.56], [-6.01, 1.63, 14.86], [-6.01, 5.03, 15.35], [-4.65, 0.6, 16.31], [-7.39, 4.26, 7.54], [-7.39, 2.55, 8.31], [-5.92, 3.41, 8.84], [-7.39, 2.56, 10.05], [-5.92, 3.41, 10.66], [-7.39, 4.27, 11.25], [-5.9, 3.39, 12.46], [-7.4, 4.23, 12.99], [-7.4, 2.53, 13.65], [-7.42, 4.09, 14.77], [-7.49, 2.41, 15.53], [-6.08, 3.42, 16.07], [-2.96, 1.7, 7.54], [-2.96, 5.11, 8.31], [-1.48, 0.84, 8.84], [-2.96, 5.12, 10.05], [-1.48, 0.85, 10.66], [-2.96, 1.7, 11.25], [-1.48, 0.86, 12.49], [-2.95, 1.71, 13.13], [-2.96, 0.01, 13.69], [-3.03, 1.81, 14.91], [-3.09, 0.13, 15.46], [-1.68, 0.97, 16.42], [-4.44, 4.26, 7.54], [-4.43, 2.55, 8.31], [-2.96, 3.41, 8.84], [-4.44, 2.56, 10.05], [-2.96, 3.41, 10.66], [-4.44, 4.27, 11.25], [-2.92, 3.42, 12.49], [-4.42, 4.25, 13.04], [-4.45, 2.56, 13.7], [-4.5, 4.24, 14.85], [-4.59, 2.51, 15.55], [-3.2, 3.52, 15.92], [-14.78, 1.7, 7.54], [-14.78, 5.11, 8.31], [-13.31, 0.84, 8.84], [-0.0, 5.12, 10.05], [-13.31, 0.85, 10.66], [-0.0, 1.7, 11.25], [-13.34, 0.87, 12.47], [-0.02, 1.73, 13.11], [-14.77, 0.03, 13.79], [-0.05, 1.74, 14.96], [-14.62, 0.06, 15.65], [-13.16, 1.02, 16.2], [-1.48, 4.26, 7.54], [-1.48, 2.55, 8.31], [-0.0, 3.41, 8.84], [-1.48, 2.56, 10.05], [-0.0, 3.41, 10.66], [-1.48, 4.27, 11.25], [-0.01, 3.43, 12.48], [-1.45, 4.29, 13.14], [-1.49, 2.6, 13.79], [-1.47, 4.43, 15.05], [-1.59, 2.71, 15.66], [-14.73, 3.33, 16.04], [-13.41, 3.11, 30.87], [-14.4, 1.15, 30.91], [-12.3, 4.78, 29.65], [-14.2, 0.49, 29.2], [-10.13, 3.16, 28.52], [-11.98, 3.79, 27.89], [-13.88, 4.58, 27.48], [-12.73, 1.02, 26.06], [-11.79, 3.2, 26.06], [-13.88, 4.59, 24.63], [-11.98, 3.78, 24.2], [-10.13, 3.16, 23.57], [-14.2, 0.48, 22.93], [-12.29, 4.8, 22.5], [-13.45, 3.2, 21.1], [-14.42, 1.08, 21.17], [-12.41, 4.78, 19.72], [-14.22, 0.46, 19.32], [-10.23, 3.21, 18.67], [-12.18, 3.8, 17.94], [-14.11, 4.72, 17.63], [-1.58, 2.09, 30.87], [-2.58, 0.13, 30.91], [-0.47, 3.76, 29.65], [-2.37, 4.58, 29.2], [-13.09, 2.13, 28.52], [-0.15, 2.76, 27.89], [-2.05, 3.56, 27.48], [-0.9, -0.0, 26.06], [-14.75, 2.18, 26.06], [-2.06, 3.56, 24.63], [-0.15, 2.76, 24.2], [-13.09, 2.13, 23.57], [-2.37, 4.58, 22.93], [-0.47, 3.78, 22.5], [-1.64, 2.23, 21.04], [-2.56, 0.03, 21.11], [-0.47, 3.83, 19.72], [-2.36, 4.54, 19.16], [-13.19, 2.18, 18.85], [-0.07, 2.88, 17.91], [-1.95, 3.42, 17.58], [-4.54, 1.06, 30.87], [-5.53, 4.22, 30.91], [-3.42, 2.73, 29.65], [-5.32, 3.56, 29.2], [-1.26, 1.11, 28.52], [-3.11, 1.74, 27.89], [-5.01, 2.53, 27.48], [-3.86, 4.1, 26.06], [-2.92, 1.16, 26.06], [-5.01, 2.54, 24.63], [-3.11, 1.73, 24.2], [-1.26, 1.11, 23.57], [-5.33, 3.56, 22.93], [-3.42, 2.75, 22.5], [-4.57, 1.18, 21.03], [-5.52, 4.16, 21.12], [-3.46, 2.8, 19.69], [-5.31, 3.59, 19.23], [-1.24, 1.22, 18.87], [-3.01, 1.73, 17.97], [-4.82, 2.59, 17.58], [-7.5, 0.04, 30.87], [-8.49, 3.2, 30.91], [-6.38, 1.71, 29.65], [-8.28, 2.54, 29.2], [-4.22, 0.09, 28.52], [-6.07, 0.71, 27.89], [-7.97, 1.51, 27.48], [-6.82, 3.07, 26.06], [-5.88, 0.13, 26.06], [-7.97, 1.51, 24.63], [-6.07, 0.71, 24.2], [-4.22, 0.08, 23.57], [-8.28, 2.53, 22.93], [-6.38, 1.73, 22.5], [-7.54, 0.24, 20.97], [-8.47, 3.15, 21.11], [-6.33, 1.88, 19.66], [-8.24, 2.65, 19.16], [-4.29, 0.17, 18.79], [-5.98, 0.97, 17.78], [-7.69, 1.94, 17.5], [-10.46, 4.14, 30.87], [-11.45, 2.18, 30.91], [-9.34, 0.69, 29.65], [-11.24, 1.51, 29.2], [-7.17, 4.18, 28.52], [-9.03, 4.81, 27.89], [-10.92, 0.49, 27.48], [-9.77, 2.05, 26.06], [-8.83, 4.23, 26.06], [-10.93, 0.49, 24.63], [-9.03, 4.81, 24.2], [-7.18, 4.18, 23.57], [-11.24, 1.51, 22.93], [-9.34, 0.7, 22.5], [-10.51, 4.26, 21.01], [-11.43, 2.06, 21.1], [-9.37, 0.79, 19.53], [-11.31, 1.47, 19.16], [-7.14, 4.43, 18.77], [-9.08, 4.8, 17.94], [-11.2, 0.37, 17.6]], "largest_force_eV_per_A": 0.062}, "run_times": ["structure search with the learned potential PET-MAD and D3 (225 atoms): 430 s on 16 vCPUs (AMD EPYC).", "r²SCAN+rVV10 relaxation of a slab in our DFT code, 4 runs (105 to 225 atoms): 481 to 4,296 s each on 16 vCPUs (AMD EPYC, Intel Xeon).", "r²SCAN+rVV10 single point of a slab in our DFT code, 3 runs (105 to 225 atoms): 221 to 1,008 s each on 16 vCPUs (AMD EPYC, Intel Xeon).", "r²SCAN+rVV10 relaxation of a slab in our DFT code, 2 runs (120 to 225 atoms): 213 to 499 s each on 16 vCPUs (AMD EPYC, Intel Xeon).", "r²SCAN+rVV10 single point of a slab in our DFT code, 2 runs (120 to 225 atoms): 111 to 371 s each on 16 vCPUs (AMD EPYC, Intel Xeon)."]}